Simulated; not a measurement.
{"formula": "SrMgZnIn2", "space_group": "I-4m2", "property": "orbital make-up of the electronic states", "method": {"name": "r²SCAN, with Löwdin's projections of the states", "program": "our DFT code", "known_error": "In our tests on 61 crystals, our DFT code and VASP agreed within 0.05 eV on a centre and 1 point on a share nine times in ten, but another choice of orbitals often changes a share by 10 to 60% of itself, and typically moves a centre by 0.1 eV, or by 0.3 for an early metal's d and 0.7 for a metal's p."}, "notes": ["Our DFT code projects the states on free atoms' orbitals, made orthogonal by Löwdin's method, and our own script averages over energy, so counts and shares are approximate.", "A shell's centre is the mean energy of the middle 80% of its filled states, over all its element's atoms, and its marks are the means around their 10% and 90% points. Its count includes its share of the bonds, so a formally empty shell has one too.", "In our tests against measurement (in arXiv:1505.05245 and arXiv:2007.11150), r²SCAN put the d states of Zn and Cd 1.6 to 3.2 eV too high.", "Energies are from the Fermi level, and states are counted down to −17 eV. A shell may have gaps between its marks, so its centre is a mean and needn't be a level. Weight in a distant band can pull a mark far out, and the centre too.", "Densities of states are of both spins, and are converged to about 5%, except beside narrow peaks and in dips. Those at the Fermi level are averaged over about 0.1 eV, so beside a steep edge they take in its tail.", "The rest of the states lies in shells that aren't named, such as most elements' outer s, or in no orbital, as between the atoms. Most metals' empty p shells aren't projected on, so their neighbours' counts and shares take in part of that weight.", "The empty d shell of Sr is projected on for the shares, and not for the counts.", "The d shell of Sr is wide enough to take in part of the neighbours' states, so its weight at the Fermi level can be too high.", "These states are calculated without spin–orbit coupling, which would split In 5p."], "structure": {"cell": {"a": 4.606, "c": 12.245}, "sites": [["Sr", "2a", 0, 0, 0], ["Mg", "2c", 0, 0.5, 0.25], ["Zn", "2d", 0, 0.5, 0.75], ["In", "4e", 0, 0, 0.384]], "relaxed_in": "r²SCAN", "starting_structure": "a calculated one from the Alexandria database"}, "values": {"filled_shells": {"Zn 3d": {"electrons_per_atom": 10.0, "centre_eV": -7.19, "lower_mark_eV": -7.3, "upper_mark_eV": -7.0}, "In 5s": {"electrons_per_atom": 1.5, "centre_eV": -5.6, "lower_mark_eV": -7.6, "upper_mark_eV": -1.9}, "In 5p": {"electrons_per_atom": 3.2, "centre_eV": -1.86, "lower_mark_eV": -5.1, "upper_mark_eV": -0.3}}, "states_at_the_fermi_level_per_eV_per_atom": 0.44, "mean_states_per_eV_per_atom_in_ranges_from_the_fermi_level": {"−1.5 to 0 eV": 0.54, "−0.3 to 0 eV": 0.48, "0 to 0.3 eV": 0.36, "0 to 1.5 eV": 0.27}, "shares_at_the_fermi_level_percent": {"In 5p": 65, "Sr 4d": 21, "In 5s": 4, "the rest": 11}, "states_at_the_fermi_level_per_eV_per_atom_of_its_element": {"Sr 4d": 0.45, "Zn 3d": 0.01, "In 5s": 0.039, "In 5p": 0.7}}, "ground_state": {"method": "r²SCAN", "program": "our DFT code", "energy_above_hull_meV_per_atom": 75, "magnetic_order": "none"}, "notes_on_the_results": {"notes": ["Within 1.5 eV of the Fermi level the density of states, per eV and atom and averaged over about 0.1 eV, is highest (0.63) at −0.85 eV. It stays above half of that from −2.68 to +0.23 eV, which reaches beyond those 1.5 eV. Within 1.5 eV of the Fermi level it is lowest (0.20) at +1.10 eV."]}, "run_times": {"this_property": ["Our DFT code, r²SCAN single point with density of states, 2 runs (5 atoms, 8×8×8 k-mesh, 15×15×15 k-mesh for the density of states): 51 to 53 s each on 4 vCPUs (AMD EPYC).", "Of these, the runs added for the analysis of the shells (methods run: r²SCAN) used 3.4 vCPU-minutes.", "Of these, the runs added for the analysis of the Fermi level (methods run: r²SCAN) used 3.5 vCPU-minutes.", "A calculation may also rest on runs that weren't added for it."]}}